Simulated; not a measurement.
{"formula": "YNi2Si", "space_group": "Pnma", "property": "dilute substitutional solute", "of": {"solute": "P"}, "method": {"name": "r²SCAN supercell, relaxed in a fixed cell and corrected for its strain", "program": "dft", "known_error": "In pure non-magnetic metals, plain r²SCAN missed 22 measured heats of solution by 0.13 eV on average and up to 0.5, 32 changes of volume by 0.6 Å³ and up to 3.8, with transition metals' the worst, and 18 bindings with a vacancy by 0.07 eV and up to 0.2, and all three heats at saturation were 0.3 to 0.7 eV too high; no compound was checked."}, "notes": ["One atom of P took the place of one of Si or Ni or Y in a supercell of 64 atoms that repeats every 10.8 Å, and the atoms were relaxed in the fixed cell. Each of three unlike sites was calculated."], "caution": "The crystal's structure or ground state is in some doubt; see the notes after the results.", "values": {"replaces": "Si", "heat_of_solution_from_its_element_eV": -2.12, "chemical_potential_of_the_replaced_atom_for_that_heat_from_its_element_eV": -1.57, "heat_of_solution_at_saturation_eV": 1.02, "change_of_volume_Å3_per_solute_atom": -2.5}, "structure": {"cell": {"a": 7.042, "b": 6.312, "c": 5.413}, "sites": [["Y", "4c", 0.0319, 0.25, 0.1514], ["Ni", "8d", 0.1687, 0.058, 0.5894], ["Si", "4c", 0.3747, 0.25, 0.8484]], "relaxed_in": "r²SCAN", "starting_structure": "a calculated one from the Materials Cloud three-dimensional crystals database, as copied in the data set Massive Atomic Diversity"}, "ground_state": {"method": "r²SCAN", "program": "dft", "energy_above_hull_meV_per_atom": 1, "magnetic_order": "none"}, "notes_on_the_results": {"notes": ["Its heat of solution on Si is −2.12 eV, counted from black P (space group Cmce; measured enthalpies usually start from red P or else from white P, which lies higher), so dissolving it gives off heat. That is for the growth of the host that favours the solute most, with a chemical potential, counted from the element at 0 K, of −1.57 eV for Si, in equilibrium with solid YNi₄Si from the Materials Project, solid Y₃Ni₆Si₂ from the Materials Project and solid YNiSi (structure by analogy). The heat would be −0.22 eV on Ni and 1.30 eV on Y, in the growth that favours each. So those differences needn't be site preferences. The P prefers the site of Si to that of Ni by 1.90 eV where the host is grown poorest in Si or Ni, and the site of Si to that of Ni by 1.84 eV where it is poorest in Y. At saturation the heat on Si is 1.02 eV, with chemical potentials, counted from the elements at 0 K, of −3.14 eV for P and −1.57 eV for Si, in equilibrium with solid YNi₄Si from the Materials Project, solid YNiSi (structure by analogy) and solid YP from the Materials Project. That heat depends on how stable solid YNiSi really is, for which only a predicted structure was used. The higher the heat at saturation, the less dissolves.", "With the P on Si, relaxing moves the nearest atoms: 6 Ni by 0.04 Å inwards on average. The P stays on the site, and as nearest neighbours has 6 Ni at 2.30 to 2.41 Å. By the cell's stress and the host's bulk modulus, each atom of P would shrink the crystal by 2.5 Å³, or 16% of a mean atom's volume. This state has no moments, and no run started with one on the solute.", "On Ni the P would change the volume by +4.4 Å³, ends 0.52 Å off the site, and has 3 Ni at 2.34 to 2.49 Å, 3 Si at 2.49 to 2.74 Å and 2 Y at 2.73 to 2.78 Å. On Y it would change the volume by −8.1 Å³, ends 0.79 Å off the site, and has 6 Ni at 2.27 to 2.36 Å and 1 Si at 2.64 Å.", "No site between the atoms was calculated. Each cell was relaxed again after the P had been pushed 0.3 Å off its place, so that no symmetry could hold it. That gained no more than 0.02 eV. A lower form may still have been missed. Zero-point motion and the entropy of vibrations are left out.", "The remaining notes are on the crystal's structure and ground state.", "Learned potentials relaxed some other structures of this formula and put them higher, and DFT didn't calculate them, so one may still be lower."]}, "run_times": {"this_property": ["Choice of a supercell: 2 s on 16 vCPUs (AMD EPYC).", "r²SCAN single point, 10 runs: from 11 s (16 atoms, 576 k-points) to 4.5 min (64 atoms, 144 k-points) on 16 vCPUs (AMD EPYC), summing to 22 min.", "r²SCAN relaxation in a fixed cell, 9 runs (64 atoms, 3×3×3 k-mesh): from 67 s (5 steps) to 3.3 min (10 steps) on 16 vCPUs (AMD EPYC), summing to 17 min.", "Together these used 11 vCPU-hours.", "Its runs, timed or not, include those on the perfect crystal, but not any shared ones behind its elements' energies and its competing phases."]}}